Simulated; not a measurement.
{"formula": "Ti3PdPt2", "space_group": "Cmmm", "property": "plasma frequency and Fermi velocity", "method": {"name": "r²SCAN", "program": "The DFT code and BoltzTraP2 26.3.1", "known_error": "In our tests on 28 metals, its plasma frequencies missed the measured ones by 13% in the median and were mostly too high, most of all in the magnets Fe and FeSn, at 1.7 and 2.6 times the measured."}, "notes": ["BoltzTraP2 interpolated the bands from 3474 irreducible k-points. The sums over the Fermi surface are at 300 K, without spin–orbit coupling. The plasma frequency is Drude's, unscreened. All electrons are taken to have one mean free path λ, which isn't calculated. Correlations that make electrons heavier are left out.", "These are the figures of the magnetic order that is given, and can change much with that order.", "The remaining notes are on the crystal's structure and ground state.", "r²SCAN can give a metal moments that are too large, or that the real one lacks, and can choose the wrong order."], "values": {"plasma_frequency_eV": 4.87, "rms_fermi_velocity_1e5_m_per_s": 4.63, "resistivity_times_mean_free_path_1e-16_ohm_m2": 10.1, "lowest_plasma_frequency_eV": 4.23, "highest_plasma_frequency_eV": 5.71, "resistivity_times_mean_free_path_along_best_axis_1e-16_ohm_m2": 7.82, "resistivity_times_mean_free_path_along_worst_axis_1e-16_ohm_m2": 12.4}, "structure": {"cell": {"a": 3.997, "b": 11.974, "c": 3.859}, "sites": [["Ti", "2a", 0, 0, 0], ["Ti", "4i", 0, 0.3323, 0], ["Pd", "2c", 0.5, 0, 0.5], ["Pt", "4j", 0, 0.1659, 0.5]], "relaxed_in": "r²SCAN", "starting_structure": "a calculated one from the Alexandria database"}, "ground_state": {"method": "r²SCAN", "program": "dft", "energy_above_hull_meV_per_atom": 22, "magnetic_order": "antiferromagnetic"}, "notes_on_the_results": {"notes": ["The plasma frequency is 5.71 eV along c, 4.55 along a and 4.23 along b, with a root mean square of 4.87. On their own k-mesh, these sums have 0.65 states per eV and atom at the Fermi level.", "The resistivity times λ is 7.82 × 10⁻¹⁶ Ω m² along c, 11.4 along a and 12.4 along b, with a harmonic mean of 10.1."]}, "run_times": {"this_property": ["r²SCAN single point with band energies, 19 runs (12 atoms, 540 k-points, spin-polarised): from 32 s (bands at 204 k-points) to 99 s (bands at 437 k-points) on 16 vCPUs, summing to 20 min.", "BoltzTraP2, band interpolation and Boltzmann transport, 4 runs (12 atoms): from 8 s (22 bands, 204 irreducible k-points) to 19 s (22 bands, 1,310 irreducible k-points) on 4 vCPUs, summing to 51 s.", "BoltzTraP2, band interpolation and Boltzmann transport (12 atoms, 22 bands, 3,474 irreducible k-points): 74 s on 32 vCPUs (AMD EPYC).", "Together these used 6.0 vCPU-hours."]}}